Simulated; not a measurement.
{"formula": "Eu3Pd2", "space_group": "R-3", "property": "plasma frequency and Fermi velocity", "method": {"name": "r²SCAN", "program": "The DFT code and BoltzTraP2 26.3.1", "known_error": "In our tests on 28 metals, its plasma frequencies missed the measured ones by 13% in the median and were mostly too high, most of all in the magnets Fe and FeSn, at 1.7 and 2.6 times the measured."}, "notes": ["BoltzTraP2 interpolated the bands from 736 irreducible k-points. The sums over the Fermi surface are at 300 K, without spin–orbit coupling. The plasma frequency is Drude's, unscreened. All electrons are taken to have one mean free path λ, which isn't calculated. Correlations that make electrons heavier are left out.", "These are the figures of the magnetic order that is given, and can change much with that order.", "The remaining notes are on the crystal's structure and ground state.", "r²SCAN puts Eu's filled 4f levels too high, which narrows the gap of a compound of divalent Eu or closes it, and its volume can be 5% too small.", "r²SCAN can choose the wrong magnetic order in a metal."], "caution": "The crystal's structure or ground state is in some doubt; see the notes after the results.", "structure": {"cell": {"a": 9.116, "c": 17.274}, "sites": [["Eu", "3a", 0, 0, 0], ["Eu", "6c", 0, 0, 0.2037], ["Eu", "18f", 0.0126, 0.2573, 0.5937], ["Pd", "18f", 0.0227, 0.6082, 0.5657]], "relaxed_in": "r²SCAN", "starting_structure": "a measured one from the Crystallography Open Database"}, "values": {"plasma_frequency_eV": 1.88, "rms_fermi_velocity_1e5_m_per_s": 2.19, "resistivity_times_mean_free_path_1e-16_ohm_m2": 35.0, "lowest_plasma_frequency_eV": 1.75, "highest_plasma_frequency_eV": 2.1, "resistivity_times_mean_free_path_along_best_axis_1e-16_ohm_m2": 29.7, "resistivity_times_mean_free_path_along_worst_axis_1e-16_ohm_m2": 38.4, "spin_polarisation_of_current_percent": -30}, "ground_state": {"method": "r²SCAN", "program": "dft", "energy_above_hull_meV_per_atom": 0, "magnetic_order": "ferromagnetic"}, "notes_on_the_results": {"notes": ["The plasma frequency is 1.75 eV in the ab plane and 2.10 along c, with a root mean square of 1.88.", "The resistivity times λ is 38.4 × 10⁻¹⁶ Ω m² in the ab plane and 29.7 along c, with a harmonic mean of 35.0.", "The mean plasma frequency is 1.11 eV for the majority spin and 1.51 eV for the minority spin, which add in squares. In these sums the two spins have 0.53 and 0.25 states per eV and atom, with root-mean-square velocities of 1.57 and 3.11 × 10⁵ m/s. With one relaxation time, the current's spin polarisation is 30%, in favour of the minority spin.", "The remaining notes are on the crystal's structure and ground state.", "Learned potentials relaxed some other structures of this formula and put them higher, and DFT didn't calculate them, so one may still be lower."]}, "run_times": {"this_property": ["r²SCAN single point with band energies, 14 runs (15 atoms, 324 k-points, spin-polarised): from 71 s (bands at 32 k-points) to 2.3 min (bands at 160 k-points) on 16 vCPUs (AMD EPYC), summing to 26 min.", "BoltzTraP2, band interpolation and Boltzmann transport, 4 runs (15 atoms): from 7 s (69 bands, 32 irreducible k-points) to 17 s (70 bands, 736 irreducible k-points) on 4 vCPUs (AMD EPYC), summing to 44 s.", "Together these used 7.0 vCPU-hours."]}}